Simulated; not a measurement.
{"formula": "Ni2ZnAl2", "space_group": "P-3m1", "property": "Bader charges", "method": {"name": "r²SCAN, with Bader's analysis of the density", "program": "our DFT code", "known_error": "In our tests on over 100 crystals, our DFT code's and VASP's mean charges of an element differed by 0.01 e in the median, and by about 0.3 e at most, in perchlorates, where our DFT code's match a calculation with all the electrons."}, "notes": ["A Bader charge is not an oxidation state: in a salt it's usually smaller, and in an alloy it also counts how the atoms share the space.", "Our own script averages the atoms' charges, and gives any maximum of the density on a bond between two like atoms of a non-metal or metalloid to those atoms.", "Electrons between the atoms, as in an electride, count as an atom's unless the density has a maximum there."], "values": {"mean_charges_e": {"Ni": -1.77, "Zn": 0.14, "Al": 1.7}, "mean_basin_volumes_Å3": {"Ni": 19.5, "Zn": 12.9, "Al": 7.9}}, "structure": {"cell": {"a": 4.001, "c": 4.873}, "sites": [["Ni", "2d", "1/3", "2/3", 0.1518], ["Zn", "1a", 0, 0, 0], ["Al", "2d", "1/3", "2/3", 0.6521]], "relaxed_in": "r²SCAN", "starting_structure": "a calculated one from the Alexandria database"}, "ground_state": {"method": "r²SCAN", "program": "our DFT code", "energy_above_hull_meV_per_atom": 99, "magnetic_order": "none"}, "run_times": {"this_property": ["Our DFT code, r²SCAN single point with Bader charges (5 atoms, 1,470 k-points): 25 s on 4 vCPUs (Intel Xeon)."]}}